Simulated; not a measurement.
{"formula": "EuMnNH2", "space_group": "P4/mmm", "property": "optical response and colour of a metal", "method": {"name": "r²SCAN", "program": "dft", "known_error": "In our tests on 21 metals, its reflectance near 633 nm missed the measured one by 4 percentage points in the median, but by 19 to 28 in copper, TiN and AuAl₂, and in an earlier test by 38 in VN."}, "notes": ["The spectrum is that of independent particles, without local fields or spin–orbit coupling. The free electrons' damping isn't calculated, but taken as 0.1 eV. The transitions between bands are smeared by 0.1 eV, and their lifetimes, which would smooth peaks and dips, are left out.", "A reflectance is a flat surface's at normal incidence, and the colour is that of its mirror reflection in daylight. They and ε are means over polarisations. The film is free-standing and has that mean ε, and the sunlight is AM1.5G. The sphere is far smaller than the wavelength, and a value for a range is a mean over photon energy. The dip is the lowest clear local minimum from 390 to 750 nm, and its place is only rough.", "The lowest plasmon is taken as the first energy at which ε₁ rises through zero with an ε₂ under 2, or under 5 if that zero is sharp. The strongest peak of energy loss can lie far higher. Over 8 eV ε₁ often grazes zero, so the plasmon can be many eV wide, and another zero could have counted. Its energy hasn't been tested against measurement.", "The remaining notes are on the crystal's structure and ground state.", "r²SCAN can make the volume of a compound of divalent Eu 5% too small.", "r²SCAN can give a metal moments that are too large, or that the real one lacks, and can choose the wrong order."], "caution": "Some of these results are doubtful; see the notes after them.", "values": {"unscreened_plasma_energy_of_free_electrons_eV": 1.94, "least_unscreened_plasma_energy_over_polarisations_eV": 0.75, "polarisation_of_plasmon_and_onset": "across c", "lowest_plasmon_eV": 13.17, "interband_onset_eV": null, "reflectance_percent": {"450 nm": 36, "550 nm": 40, "633 nm": 36, "650 nm": 36}, "permittivity_at_633_nm": {"ε1": 4.7, "ε2": 7.7}, "dip_in_reflectance": {"wavelength_nm": 660, "reflectance_percent": 36}, "interband_ε2": {"0.5 eV": 44, "0.75 eV": 18, "1 eV": 14, "1.25 eV": 11, "1.5 eV": 9.7, "2 eV": 8.1, "3 eV": 8.5, "5 eV": 3.7}, "colour_CIELAB": {"L*": 68, "a*": -4, "b*": 4, "C*": 6}, "sunlight_absorbed_by_an_opaque_piece_percent": 55, "daylight_through_a_10_nm_film_percent": 46, "width_of_hyperbolic_range_eV": 0.0, "absorption_of_a_small_sphere_in_water_um2_per_um3": {"400 to 700 nm": 24, "700 to 1350 nm": 9.6}, "mean_interband_ε2_from_800_to_2500_nm": 16}, "structure": {"cell": {"a": 3.649, "c": 3.833}, "sites": [["Eu", "1a", 0, 0, 0], ["Mn", "1d", 0.5, 0.5, 0.5], ["N", "1c", 0.5, 0.5, 0], ["H", "2e", 0, 0.5, 0.5]], "relaxed_in": "r²SCAN", "starting_structure": "a calculated one, made by putting other elements into a structure from the Materials Project or the Crystallography Open Database and relaxing it with the learned potential PET-OMat"}, "ground_state": {"method": "r²SCAN", "program": "dft", "energy_above_hull_meV_per_atom": 0, "magnetic_order": "antiferromagnetic"}, "notes_on_the_results": {"notes": ["The free electrons' plasma energy is 1.94 eV (2.3 across c and 0.7 along c). The plasmon is given for light polarised across c, where the crystal conducts best. That polarisation's ε₁ first rises through zero at 0.20 eV, but with an ε₂ of 209 that is too damped to count as a plasmon. The lowest zero that is sharp, or has little loss, is the plasmon at 13.17 eV.", "Up to 8 eV, the mean ε₂ of the transitions between bands has local peaks of 9.8 at 2.2 eV, 8.8 at 2.9 eV, 5.0 at 5.5 eV and 5.6 at 6.8 eV. For light polarised across c, the ε₂ of the transitions between bands is already over 1 at 0.3 eV, the lowest energy that is looked at, so no onset is given. A clear window, in which it stays under 1 just above the plasmon, is looked for only where the plasmon lies under 5 eV.", "Between 0.5 and 5 eV, a small sphere of it in water absorbs with its most prominent peak at 2.88 eV, where its cross-section for each volume is 31 μm² per μm³ and ε is 0.16 + 4.3i for the polarisation that absorbs most. By 5 eV that cross-section has risen further, to 40. The sphere's plasmon needs ε₁ near −3.5 and a small ε₂.", "From 0.47 eV to 1.84 eV, ε₁ is negative for one polarisation and positive for another, and that is the widest of several such stretches. But to count as hyperbolic it has to be larger in size than ε₂ in both, and no such range is 0.05 eV wide. Within that stretch it comes nearest at 0.87 eV, where ε is −12 + 19i across c and 5.6 + 8.7i along c.", "These are the figures of the magnetic order that is given, and can change much with that order. The plasma energy and colour can be far off if the moments are false. Its magnetic order, with its orbitals, has less symmetry than the structure, and so adds to any difference between polarisations. Domains, or warmth, would average that part out. r²SCAN misplaces the f levels of Eu, so the transitions from or to them are unreliable.", "The remaining notes are on the crystal's structure and ground state.", "In its magnetic order, a distortion shifts atoms by up to 0.01 Å, which is averaged out in the structure that is given.", "r²SCAN puts europium's filled 4f states too high, which often closes a gap. In that functional the crystal's electrons nearly fill whole bands, so the real one may well be a semiconductor."]}, "run_times": {"this_property": ["r²SCAN single point with independent-particle optics (20 atoms, 490 k-points, 245-point k-mesh for the optics, 216 bands, k·p interpolation between the k-points, spin-polarised): 1.7 min on 16 vCPUs (Intel Xeon)."]}}